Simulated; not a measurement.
{"formula": "K2SnSeS", "space_group": "P2_1/m", "property": "band gap", "method": {"name": "HSE06, without phonons or spin–orbit coupling, but for the values that name the coupling", "program": "dft", "known_error": "In our tests on 150 semiconductors to which it gave 1 to 4 eV, HSE06 missed the measured gap by 0.3 eV on average, and was up to about 1 eV too narrow in ionic ones."}, "notes": ["HSE06's band edges were sought on its k-mesh, at points where the ground state's bands lie at or near their edges, and where its own levels pointed to a narrower gap. So a place that symmetry doesn't fix is usually taken from those bands, and is only rough.", "The change that spin–orbit coupling makes to the gap is from HSE06 made self-consistent with it.", "Coordinates of k are in the reciprocal axes of the conventional cell."], "values": {"band_gap_eV": 1.87, "gap_type": "indirect", "valence_top_at": "zone-boundary point k = (0.5, 0, −0.5)", "conduction_bottom_at": "zone-boundary point k = (0.5, 0, 0)", "least_direct_gap_eV": 2.01, "least_direct_gap_at": "near k = (0.44, 0, −0.23)", "band_gap_with_spin_orbit_eV": 1.86, "least_direct_gap_with_spin_orbit_eV": 1.99}, "structure": {"cell": {"a": 7.021, "b": 4.147, "c": 11.632, "beta": 103.78}, "sites": [["K", "2e", 0.1871, 0.25, 0.378], ["K", "2e", 0.7781, 0.25, 0.9998], ["Sn", "2e", 0.3385, 0.25, 0.7651], ["Se", "2e", 0.6987, 0.25, 0.3892], ["S", "2e", 0.015, 0.25, 0.8134]], "relaxed_in": "r²SCAN+rVV10", "starting_structure": "a calculated one from the Alexandria database"}, "ground_state": {"method": "r²SCAN+rVV10", "program": "dft", "energy_above_hull_meV_per_atom": 86, "band_gap_eV": 1.5, "band_gap_with_spin_orbit_eV": 1.49, "magnetic_order": "none"}, "notes_on_the_results": {"notes": ["At their nearest, the two edges' k-points lie 0.28 Å⁻¹ apart."]}, "run_times": {"this_property": ["HSE06 single point with band energies, 2 runs (10 atoms): 19 s (12 k-points, bands at 3 k-points) and 30 s (32 k-points, bands at 4 k-points) on 16 vCPUs (Intel Xeon).", "HSE06+SOC single point with band energies (10 atoms, 12 k-points, bands at 3 k-points): 87 s on 16 vCPUs (Intel Xeon).", "Together these used 36 vCPU-minutes."]}}